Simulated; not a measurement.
{"material": "amorphous Zr₄₈Si₂₆Hf₁₇La₉ oxide", "nominal_atomic_percent": {"Hf": 5.75, "La": 3.05, "O": 66.16, "Si": 8.8, "Zr": 16.24}, "how_its_cells_were_made": "The learned potential PET-MAD-S 1.6 cooled 6 melts of about 100 atoms (starting temperature 3900 to 4300 K) at 86 to 95 K/ps, with its pressure corrected to DFT's, to 45% of their starting temperature, and then to 300 K in a few ps. VASP, in r²SCAN+rVV10 without spin, then relaxed each glass's atoms and volume at 0 K. Springs kept the hot anions from pairing. So fast a quench leaves more disorder than a real glass has, and the composition may really crystallise or unmix.", "cell": "Number 6 of 6. One cell's values scatter about the glass's.", "atoms_in_the_cell": {"Hf": 6, "La": 2, "O": 67, "Si": 9, "Zr": 17}, "structure": {"method": "A learned potential's quench, last relaxed in r²SCAN+rVV10 by our DFT code.", "cubic_cell_side_angstrom": 10.795, "positions_angstrom": {"Hf": [[4.82, 6.23, 4.91], [8.44, 9.1, 4.38], [1.09, 10.09, 4.29], [2.03, 5.36, 10.32], [4.96, 9.92, 4.74], [9.38, 2.27, 10.37]], "La": [[3.05, 8.86, 7.28], [3.06, 1.75, 9.35]], "O": [[10.59, 8.55, 3.69], [9.1, 7.64, 5.73], [1.15, 1.23, 5.07], [7.33, 2.3, 10.34], [7.92, 7.31, 3.53], [4.43, 7.11, 6.61], [4.75, 2.77, 8.07], [6.79, 10.47, 3.77], [8.78, 3.9, 4.17], [6.86, 9.17, 5.74], [3.64, 2.05, 5.49], [0.45, 0.87, 2.76], [1.68, 3.8, 5.88], [7.57, 8.54, 0.2], [0.58, 3.37, 3.4], [3.94, 5.73, 3.0], [6.39, 5.17, 1.85], [2.32, 9.99, 9.18], [9.81, 5.47, 6.97], [4.4, 4.57, 5.98], [9.25, 0.31, 10.61], [3.67, 9.33, 0.78], [7.05, 1.61, 6.57], [3.47, 3.68, 10.61], [2.88, 9.77, 5.15], [6.83, 10.07, 9.15], [8.93, 10.16, 7.61], [5.67, 2.69, 1.52], [4.39, 0.6, 3.49], [1.9, 7.44, 10.23], [4.86, 10.41, 6.71], [1.55, 4.33, 8.51], [2.69, 0.95, 1.08], [10.75, 8.84, 9.13], [5.59, 7.99, 1.51], [0.58, 9.49, 6.4], [9.79, 6.58, 1.86], [2.33, 9.47, 2.75], [3.54, 5.84, 8.82], [9.17, 4.0, 9.11], [8.22, 1.71, 2.81], [3.36, 3.07, 3.04], [1.02, 9.67, 0.59], [8.3, 5.94, 0.06], [10.69, 5.91, 4.18], [0.59, 2.51, 0.04], [6.64, 5.3, 4.49], [8.71, 9.81, 2.44], [10.0, 2.46, 6.09], [2.05, 4.57, 1.56], [10.12, 1.78, 8.52], [4.84, 8.13, 9.42], [8.71, 7.44, 8.52], [7.28, 4.81, 6.96], [1.57, 6.91, 2.57], [4.62, 8.1, 3.9], [0.09, 5.42, 10.57], [5.01, 0.78, 10.35], [1.43, 6.96, 7.33], [2.65, 6.16, 5.07], [9.22, 3.84, 1.28], [9.66, 0.05, 4.93], [6.68, 0.28, 1.2], [4.02, 6.23, 0.42], [1.67, 1.64, 7.4], [5.76, 2.81, 4.26], [6.09, 5.78, 9.5]], "Si": [[0.02, 7.09, 3.05], [9.64, 5.31, 0.74], [2.1, 2.21, 5.95], [6.14, 1.62, 0.36], [4.31, 2.11, 3.98], [2.38, 10.2, 1.3], [7.65, 0.2, 2.51], [4.71, 6.54, 9.69], [1.35, 8.93, 9.97]], "Zr": [[10.0, 2.05, 4.06], [5.87, 3.27, 6.64], [1.81, 5.02, 3.65], [3.61, 7.7, 2.17], [2.75, 5.39, 6.98], [10.43, 0.53, 6.91], [8.55, 5.68, 5.24], [7.17, 3.69, 3.0], [7.37, 7.05, 1.6], [7.96, 5.62, 8.75], [6.83, 10.58, 7.2], [5.64, 9.46, 10.73], [10.38, 7.72, 7.28], [8.78, 9.48, 9.66], [4.35, 4.34, 1.46], [10.59, 3.66, 7.67], [1.46, 2.42, 1.76]]}}, "density": {"method": "The volume that VASP's r²SCAN+rVV10 gave after the learned potential's quench.", "known_error": "It was 4% from the measured density (root mean square) in 45 oxide glasses and dense films.", "g_per_cm3": 5.58}, "thermal_conductivity": {"method": "Calculated by the harmonic theory of Allen and Feldman, in r²SCAN+rVV10 without spin, by our plane-wave PAW DFT code. That relaxed the cell's atoms again at its volume, to 0.003 eV/Å, and found its force constants by perturbation theory, at 500 eV and Γ. They were interpolated to 4×4×4 wavevectors, with the long-ranged forces of the Born charges. A mode's diffusivity sums its couplings to the others by the heat flux, and we gave that sum's delta function a Gaussian's standard deviation of 1.2 meV, which is four spacings of the lower half of the modes. The modes have Bose–Einstein statistics, and the structure is frozen at every temperature. Anharmonicity, the long free paths of sound waves, any electrons' heat and a film's interfaces are left out.", "known_error": "It usually reads low, and it failed its check on films. For about 55 bulk oxide glasses at room temperature, it gave a median 0.8 of the measured value, and 0.65 to 1.1 for eight in ten. About a quarter of those were measured as diffusivities, which we multiplied by our own heat capacities. For 19 oxide and nitride films the median was 0.8 too, but that range was 0.5 to 1.6, and it predicted the changes between one laboratory's films no better than assuming none. In–Zn and In–Ga–Zn oxides read 0.45 to 0.75, and no oxide of Hf or Zr could be checked. Other temperatures are nearly unchecked, and the cold values can be much lower still, as Si₃N₄'s was at 100 K.", "at_300_k_w_per_m_k": 0.878, "along_x_y_and_z_at_300_k_w_per_m_k": [0.902, 0.848, 0.886], "by_temperature_w_per_m_k": {"100 K": 0.44, "150 K": 0.612, "200 K": 0.733, "250 K": 0.818, "300 K": 0.878, "400 K": 0.955, "500 K": 0.998, "600 K": 1.02}}, "dielectric_response": {"method": "Perturbation theory in r²SCAN+rVV10 by our DFT code, on a shifted 2×2×2 mesh, with the ions' part from the harmonic modes at Γ. One soft mode can dominate that part in a cell.", "known_error": "These weren't themselves checked against measurements. In 356 oxide cells both constants were a median 2% above those of a method in VASP, whose static constant erred by about 25% against measured oxides. That one was 1.6 to 1.8 times too high for five of nine films with much La or Zr, and only 0.4 to 0.6 of the four highest measured constants, those of Nb₂O₅, SrTa₂O₆, LaLuO₃ and a bismuth borate.", "electronic_dielectric_constant": 4.03, "static_dielectric_constant": 19.8, "mean_born_charges_e": {"Hf": 4.95, "La": 4.37, "O": -2.32, "Si": 3.51, "Zr": 5.01}}, "run_times": ["r²SCAN+rVV10 relaxation, perturbation theory with a field and Allen–Feldman sums in our DFT code (101 atoms): 612 s on 16 vCPUs (AMD EPYC)."]}